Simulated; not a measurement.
{"formula": "BaIn2Bi", "space_group": "P4/mmm", "property": "Bader charges", "method": {"name": "r²SCAN+rVV10, with Bader's analysis of the density", "program": "our DFT code", "known_error": "In our tests on over 100 crystals, our DFT code's and VASP's mean charges of an element differed by 0.01 e in the median, and by about 0.3 e at most, in perchlorates, where our DFT code's match a calculation with all the electrons."}, "notes": ["A Bader charge is not an oxidation state: in a salt it's usually smaller, and in an alloy it also counts how the atoms share the space.", "Our own script averages the atoms' charges, and gives any maximum of the density on a bond between two like atoms of a non-metal or metalloid to those atoms.", "Electrons between the atoms, as in an electride, count as an atom's unless the density has a maximum there.", "The values leave out spin–orbit coupling."], "values": {"mean_charges_e": {"Ba": 1.12, "In": -0.15, "Bi": -0.82}, "mean_basin_volumes_Å3": {"Ba": 26.6, "In": 30.9, "Bi": 38.7}}, "structure": {"cell": {"a": 4.945, "c": 5.197}, "sites": [["Ba", "1a", 0, 0, 0], ["In", "2e", 0, 0.5, 0.5], ["Bi", "1c", 0.5, 0.5, 0]], "relaxed_in": "r²SCAN+rVV10", "starting_structure": "a calculated one from the Alexandria database"}, "ground_state": {"method": "r²SCAN+rVV10", "program": "our DFT code", "energy_above_hull_meV_per_atom": 140, "magnetic_order": "none"}, "notes_on_the_results": {"notes": ["The remaining notes are on the crystal's structure and ground state.", "Another structure of this formula, one from Alexandria in space group Cmcm, lies 89 meV per atom below the crystal."]}, "run_times": {"this_property": ["Our DFT code, r²SCAN+rVV10 single point with Bader charges (4 atoms, 1,694 k-points): 20 s on 4 vCPUs (Intel Xeon)."]}}